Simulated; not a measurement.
{"material": "amorphous Ta₃₉La₂₆Zr₂₂Hf₁₃ oxide", "family": "amorphous high-κ oxides", "design": {"base": "Ta", "second": "Hf", "second_percent": 13, "third": "La", "third_percent": 26, "fourth": "Zr", "fourth_percent": 22, "nitrogen": 0}, "nominal_atomic_percent": {"Hf": 4.24, "La": 8.48, "O": 67.37, "Ta": 12.72, "Zr": 7.18}, "method": "One cell of this glass, which learned potentials quenched from the melt and DFT then relaxed. One cell's values scatter about the glass's. Springs kept the hot anions from pairing. So fast a quench leaves more disorder than a real glass has, and the composition may really crystallise or unmix. VASP then calculated the cells in r²SCAN+rVV10 at one k-point, without spin. A cell counts as relaxed if no force is over 0.15 eV/Å. A learned potential proposes how the ions follow a strain or a field, and directions in which it slides are pinned. That can leave one cell's modulus a fifth too high. The moduli are Voigt's averages, an upper bound. Neighbours are counted within 1.32 times the cation's usual distance to its three nearest anions, and their means are over the cations. The mean bond length averages each kind of bond's median. The formation energy is from the elements' crystals and molecules, whose runs had their own cutoff and k-meshes, with no correction. The electrons' responses are plain r²SCAN's. The spectrum is of independent electrons on a finer mesh, with the empty bands raised by HSE06's shift. Tauc's line is fitted where α is 30,000 to 200,000 per cm, and no gap is given where it ends well below the cells' lowest transitions. The index is at 633 nm, from ε∞ in a finite field, with that spectrum's dispersion.", "check_against_measurements": {"summary": "Against measurements on dense films and bulk glasses of oxides and oxynitrides, this method's mean error, and its root-mean-square error in a change, were: density 1% low and 5% (45 cases); Young's modulus 18% low and 21% (29 cases); index 1% high and 3% (34 cases); dielectric constant κ 3% low and 37% (76 cases); Tauc gap 13% low and 23% (31 cases, and 1 with no value). Over amorphous materials of all sorts, they were 1% high and 2% for 50 bond lengths, and 1% high and 13% for 53 coordination numbers. No formation energy or thermal conductivity was compared.", "properties": {"density": {"bar": "met", "least_change_taken_as_resolved": "12%"}, "Young's modulus": {"bar": "missed, with an error in a change of 21% (23% among films), against a bar of 11% and 64% for predicting no change", "least_change_taken_as_resolved": "26%"}, "refractive index": {"bar": "missed, with an error in a change of 4.1% among films, against a bar of 3.5% and 19% for predicting no change", "least_change_taken_as_resolved": "7%"}, "dielectric constant κ": {"bar": "missed, with an error in a change of 37% (45% among films), against a bar of 15% and 90% for predicting no change", "least_change_taken_as_resolved": "57%"}, "Tauc gap": {"bar": "missed, with an error in a change of 23%, against a bar of 9% and 39% for predicting no change", "least_change_taken_as_resolved": "26%"}, "mean bond length": {"bar": "missed, with an error in a change of 2.7% among films, against a bar of 2% and 22% for predicting no change", "least_change_taken_as_resolved": "4%"}, "mean coordination number": {"bar": "missed, with an error in a change of 13% (15% among films), against a bar of 10% and 69% for predicting no change", "least_change_taken_as_resolved": "17%"}}}, "atoms_in_the_cell": {"Hf": 4, "La": 8, "O": 69, "Ta": 14, "Zr": 7}, "density_g_per_cm3": 7.46, "youngs_modulus_gpa": 101.125, "mean_coordination": 6.455, "mean_bond_length_angstrom": 2.18, "formation_energy_ev_per_atom": -3.429, "bulk_modulus_gpa": 98.927, "shear_modulus_gpa": 38.027, "failures": [], "structure_from_the_learned_potential": {"cubic_cell_side_angstrom": 11.224, "positions_angstrom": {"Hf": [[2.077, 4.083, 4.757], [3.462, 2.251, 1.316], [10.25, 9.693, 8.532], [8.071, 1.036, 9.1]], "La": [[5.93, 6.26, 5.158], [3.673, 1.903, 8.462], [0.867, 6.67, 9.915], [5.634, 4.351, 10.137], [9.011, 8.856, 5.391], [9.509, 4.559, 4.839], [6.793, 3.424, 2.655], [7.635, 6.862, 1.6]], "O": [[6.878, 3.828, 5.269], [7.782, 10.654, 3.743], [1.511, 4.845, 0.101], [8.696, 2.402, 3.617], [11.122, 6.035, 1.667], [6.848, 11.074, 10.338], [6.527, 9.425, 5.916], [1.082, 4.769, 8.35], [5.97, 9.791, 1.781], [2.501, 9.276, 2.318], [1.614, 8.222, 0.23], [4.885, 6.033, 7.106], [1.485, 2.273, 0.89], [2.445, 3.914, 2.508], [4.611, 10.553, 4.121], [3.278, 7.091, 9.109], [9.755, 0.045, 9.971], [6.219, 0.605, 8.006], [10.359, 3.284, 0.689], [7.572, 5.284, 9.074], [9.382, 0.258, 1.506], [8.239, 5.305, 3.248], [9.83, 4.569, 7.343], [1.741, 7.62, 4.05], [0.994, 8.278, 7.787], [4.422, 9.464, 10.849], [5.727, 5.827, 2.635], [3.076, 3.517, 6.534], [0.326, 4.316, 3.682], [9.943, 2.607, 9.376], [2.761, 8.745, 6.042], [7.997, 6.347, 6.341], [5.342, 1.428, 5.742], [10.619, 8.819, 10.252], [2.343, 10.393, 9.466], [9.547, 7.878, 7.884], [11.174, 0.944, 3.472], [0.425, 10.767, 7.517], [5.543, 6.761, 10.875], [0.636, 10.983, 0.328], [6.448, 1.297, 1.546], [10.667, 8.945, 2.056], [1.765, 5.815, 6.036], [0.138, 2.417, 6.445], [9.705, 0.052, 5.244], [7.578, 4.673, 0.669], [4.393, 9.642, 7.997], [4.559, 1.675, 10.769], [8.359, 8.888, 0.58], [4.618, 3.971, 1.094], [6.459, 8.358, 8.764], [8.354, 10.281, 7.912], [1.167, 2.075, 9.214], [2.747, 0.334, 6.798], [9.949, 5.679, 9.781], [4.338, 2.185, 3.145], [8.282, 1.987, 7.265], [3.797, 5.105, 4.269], [4.735, 8.132, 3.975], [3.659, 0.209, 1.296], [2.883, 6.624, 1.79], [0.11, 9.31, 5.382], [7.352, 8.019, 3.744], [10.491, 6.852, 5.381], [1.941, 2.086, 4.674], [5.692, 3.254, 7.945], [7.502, 2.647, 10.124], [3.566, 4.089, 9.208], [2.18, 10.82, 4.44]], "Ta": [[3.945, 5.307, 2.373], [6.235, 9.576, 3.592], [6.617, 2.507, 6.579], [9.345, 0.698, 3.41], [9.893, 9.833, 0.573], [0.04, 3.269, 8.072], [5.619, 0.105, 0.479], [0.649, 4.234, 1.569], [4.814, 7.995, 9.727], [3.107, 9.141, 4.115], [0.892, 7.612, 5.869], [6.305, 9.943, 7.677], [8.853, 6.078, 7.987], [2.334, 9.925, 7.674]], "Zr": [[8.898, 4.103, 10.549], [3.197, 5.238, 7.61], [3.686, 1.104, 4.683], [0.528, 0.476, 5.404], [1.037, 7.67, 2.095], [2.448, 10.048, 0.329], [0.053, 1.563, 10.842]]}}, "structure_relaxed_by_dft": {"cubic_cell_side_angstrom": 11.074, "positions_angstrom": {"Hf": [[1.92, 3.999, 4.837], [3.359, 2.184, 1.31], [10.499, 9.583, 8.138], [8.054, 1.029, 8.892]], "La": [[5.832, 6.274, 5.134], [3.244, 1.851, 8.496], [0.547, 6.617, 9.858], [5.511, 4.06, 10.012], [8.862, 8.796, 5.086], [9.28, 4.658, 4.915], [6.57, 3.318, 2.775], [7.471, 6.68, 1.433]], "O": [[6.777, 3.985, 5.397], [7.705, 10.518, 3.445], [1.516, 4.938, 0.313], [8.611, 2.426, 3.511], [10.729, 6.001, 1.689], [6.707, 10.743, 9.896], [6.475, 9.183, 5.762], [0.97, 4.736, 8.433], [5.825, 9.615, 1.563], [2.355, 9.243, 2.333], [1.376, 8.068, 0.344], [4.82, 6.174, 7.581], [1.403, 2.279, 0.877], [2.335, 3.775, 2.628], [4.499, 10.414, 3.92], [3.006, 6.801, 9.249], [9.739, 0.036, 9.565], [6.475, 0.427, 7.528], [10.161, 3.323, 0.669], [7.411, 4.901, 8.764], [9.41, 0.473, 1.14], [7.992, 5.256, 3.267], [9.606, 4.728, 7.454], [1.399, 7.784, 4.187], [1.226, 8.411, 7.98], [4.279, 8.857, 10.592], [5.532, 5.707, 2.694], [2.913, 3.499, 6.608], [0.237, 4.334, 3.691], [9.691, 2.611, 9.273], [2.731, 8.464, 6.057], [7.885, 6.527, 6.277], [5.784, 1.469, 5.11], [10.394, 8.726, 9.951], [2.741, 10.485, 9.304], [10.075, 7.421, 7.667], [0.022, 1.058, 3.26], [0.984, 10.951, 7.329], [5.647, 6.445, 10.596], [0.728, 10.773, 0.122], [6.528, 1.211, 1.408], [10.41, 9.049, 2.125], [1.575, 5.766, 6.132], [0.086, 2.696, 6.161], [9.594, 0.129, 4.969], [7.347, 4.408, 0.722], [4.674, 9.085, 7.967], [4.547, 1.709, 10.608], [8.254, 8.821, 0.53], [4.407, 3.932, 1.101], [6.972, 7.834, 8.532], [8.545, 9.801, 7.514], [0.958, 2.108, 9.05], [3.594, 0.23, 6.73], [9.275, 5.987, 10.001], [4.283, 2.102, 3.064], [8.344, 2.071, 7.122], [3.662, 5.022, 4.386], [4.627, 8.029, 3.932], [3.692, 0.13, 1.121], [2.677, 6.642, 2.148], [10.951, 9.293, 5.952], [7.175, 7.883, 3.523], [10.306, 6.887, 5.032], [2.038, 2.007, 4.707], [5.404, 2.887, 7.787], [7.336, 2.439, 10.006], [3.379, 4.012, 9.244], [2.126, 10.638, 4.663]], "Ta": [[3.738, 5.221, 2.454], [6.121, 9.459, 3.369], [6.596, 2.44, 6.478], [9.26, 0.762, 3.137], [9.806, 9.728, 0.423], [10.893, 3.384, 7.901], [5.606, 0.132, 0.314], [0.547, 4.195, 1.645], [4.752, 7.483, 9.336], [2.977, 8.99, 4.084], [0.695, 7.511, 6.059], [6.547, 9.615, 7.558], [8.362, 6.404, 8.115], [2.669, 9.836, 7.545]], "Zr": [[8.664, 4.061, 10.387], [3.035, 5.194, 7.727], [3.821, 1.046, 4.729], [0.491, 0.646, 5.263], [0.776, 7.593, 2.205], [2.527, 9.726, 0.249], [11.03, 1.525, 10.728]]}}, "run_times": ["melt and quench on the learned potential PET-MAD-S 1.6 (with VASP's single points, to correct its pressure), 6 runs (98 to 102 atoms): 7,442 to 8,157 s each on 4 vCPUs (AMD EPYC).", "r²SCAN+rVV10 relaxation in VASP, 6 runs (98 to 102 atoms): 381 to 1,993 s each on 16 vCPUs (AMD EPYC, Intel Xeon).", "r²SCAN response to a field in VASP, 4 runs (98 to 101 atoms): 2,473 to 5,495 s each on 16 vCPUs (AMD EPYC, Intel Xeon).", "r²SCAN+rVV10 force constants in VASP, 4 runs (98 to 101 atoms): 1,104 to 3,731 s each on 16 vCPUs (AMD EPYC).", "r²SCAN+rVV10 elastic constants in VASP, with no result: 1,996 s on 16 vCPUs (AMD EPYC).", "HSE06 levels in VASP, 4 runs (98 to 101 atoms): 458 to 564 s each on 16 vCPUs (AMD EPYC).", "r²SCAN optical spectrum in VASP, 4 runs (98 to 101 atoms): 993 to 1,176 s each on 16 vCPUs (AMD EPYC).", "r²SCAN response to a field in VASP (again, by damped steps, as the Born charges had missed their sum rule) (98 atoms): 3,459 s on 16 vCPUs (AMD EPYC).", "r²SCAN+rVV10 elastic constants in VASP, 5 runs (98 to 102 atoms): 1,514 to 2,356 s each on 16 vCPUs (AMD EPYC, Intel Xeon)."]}